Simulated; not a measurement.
{"formula": "ScCu2Al2", "space_group": "I4/mmm", "property": "electric field gradients and quadrupole couplings", "method": {"name": "r²SCAN", "program": "dft", "known_error": "In our tests on 74 crystals, 83 quadrupole couplings of various elements lay typically 10% from the measured ones, and within 25% four times in five, though small ones can be far off."}, "caution": "Some of these results are doubtful; see the notes after them.", "values": {"sites": null}, "structure": {"cell": {"a": 3.927, "c": 10.318}, "sites": [["Sc", "2a", 0, 0, 0], ["Cu", "4e", 0, 0, 0.3888], ["Al", "4d", 0, 0.5, 0.25]], "relaxed_in": "r²SCAN", "starting_structure": "a calculated one from the Alexandria database"}, "ground_state": {"method": "r²SCAN", "program": "dft", "energy_above_hull_meV_per_atom": 91, "magnetic_order": "none"}, "notes_on_the_results": {"notes": ["The gradients are for atoms at rest. Vzz is the tensor's principal value of largest size, in 10²¹ V/m², and η its asymmetry. C_Q is the size of eQVzz/h, for ⁶³Cu, which has spin 3/2 and Q = −220 mb (Stone, IAEA, INDC(NDS)-0833, 2021). None is given as a value, since a gradient at Cu didn't settle.", "The gradient at Cu didn't settle, since its Vzz of about −0.36 changes by 0.12 on a coarser mesh of k-points.", "Vzz at other sites: Sc +1.92, Al −0.39.", "At another element's site that isn't called unsure, a coarser mesh of k-points may change the gradient by up to a quarter, or by 0.04 × 10²¹ V/m² where it is small."]}, "run_times": {"this_property": ["r²SCAN single point with electric field gradients, 2 runs (5 atoms): 20 s (2,304 k-points) and 37 s (5,400 k-points) on 4 vCPUs (AMD EPYC)."]}}